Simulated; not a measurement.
{"formula": "Sr2PtO4", "space_group": "Cmce", "property": "spin–orbit splittings at the band edges", "method": {"name": "r²SCAN with spin–orbit coupling", "program": "dft", "known_error": "In our tests on 11 semiconductors with no atom heavier than tellurium, r²SCAN's split-off energies were typically 5% under the measured ones (in Carrier and Wei, arXiv:cond-mat/0403409), while its gaps are usually too narrow, and its spin splittings have had only one test against measurement (Sakano et al., arXiv:1205.3005)."}, "notes": ["The bands, and so the gap, were made self-consistent with spin–orbit coupling, with no atom moved.", "The crystal has an inversion, which with time reversal keeps every level twofold, so no band's spins are split.", "Coordinates of k are in the reciprocal axes of the conventional cell."], "caution": "The crystal's structure or ground state is in some doubt; see the notes after the results.", "structure": {"cell": {"a": 5.467, "b": 12.668, "c": 5.694}, "sites": [["Sr", "8f", 0, 0.1488, 0.4884], ["Pt", "4a", 0, 0, 0], ["O", "8e", 0.25, 0.4664, 0.25], ["O", "8f", 0, 0.1606, 0.0491]], "relaxed_in": "r²SCAN", "starting_structure": "a calculated one from the Open Quantum Materials Database"}, "values": {"r²SCAN_gap_without_the_coupling_eV": 0.48, "r²SCAN_gap_with_the_coupling_eV": 0.48, "valence_top_at": "near k = (0, 0.5, 0)", "conduction_bottom_at": "near k = (0, 0.5, 0)", "valence_spin_splitting_meV": 0, "valence_spin_splitting_coefficient_α_eV_Å": 0, "conduction_spin_splitting_meV": 0, "conduction_spin_splitting_coefficient_α_eV_Å": 0}, "ground_state": {"method": "r²SCAN", "program": "dft", "energy_above_hull_meV_per_atom": 27, "magnetic_order": "none"}, "notes_on_the_results": {"notes": ["Without the coupling, neither edge is a threefold level that lies clear of the other bands, so no split-off energy is given.", "The remaining notes are on the crystal's structure and ground state.", "In r²SCAN, a gap as narrow as this crystal's is often half the real one, or less."]}, "run_times": {"this_property": ["r²SCAN+SOC single point with band energies (14 atoms, 96 k-points, with a search for the band edges over many further k-points): 10 s on 16 vCPUs (AMD EPYC)."]}}